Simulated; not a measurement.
{"formula": "K2ZrV2O8", "space_group": "P-3", "property": "band gap", "method": {"name": "HSE06, without phonons or spin–orbit coupling, but for the values that name the coupling", "program": "dft"}, "notes": ["HSE06's band edges were sought on its k-mesh, at points where the ground state's bands lie at or near their edges, and where its own levels pointed to a narrower gap. So a place that symmetry doesn't fix is usually taken from those bands, and is only rough.", "Coordinates of k are in the reciprocal axes of the conventional cell."], "values": {"band_gap_eV": 5.03, "gap_type": "indirect", "valence_top_at": "near k = (0.39, 0.12, 0.05)", "conduction_bottom_at": "Γ", "least_direct_gap_eV": 5.13, "least_direct_gap_at": "M", "band_gap_with_spin_orbit_eV": 5.02}, "structure": {"cell": {"a": 5.43, "c": 9.097}, "sites": [["K", "2d", "1/3", "2/3", 0.3366], ["Zr", "1a", 0, 0, 0], ["V", "2d", "1/3", "2/3", 0.8091], ["O", "2d", "1/3", "2/3", 0.6272], ["O", "6g", 0.061, 0.3395, 0.8661]], "relaxed_in": "r²SCAN", "starting_structure": "a calculated one, made by putting other elements into a structure from the Materials Project or the Crystallography Open Database and relaxing it with the learned potential PET-OMat"}, "ground_state": {"method": "r²SCAN", "program": "dft", "energy_above_hull_meV_per_atom": 13, "band_gap_eV": 3.86, "magnetic_order": "none"}, "notes_on_the_results": {"notes": ["The gap with spin–orbit coupling is HSE06's, less the 0.01 eV that the coupling takes from the gap in r²SCAN on this structure."], "on_the_method": {"known_error": "In our tests on 35 oxides of early transition metals to which it gave over 4 eV, HSE06's gap was always wider than the measured one, mostly an edge of absorption, by 1.0 eV on average."}}, "run_times": {"this_property": ["HSE06 single point with band energies (13 atoms, 32 k-points, bands at 1 k-point): 7 s on 16 vCPUs (AMD EPYC).", "r²SCAN+SOC single point with band energies (13 atoms, 48 k-points, with a search for the band edges over many further k-points): 7 s on 16 vCPUs (AMD EPYC).", "Together these used 3.7 vCPU-minutes.", "Of these, the runs added for a study of the band edges with spin–orbit coupling (methods run: r²SCAN+SOC) used 1.9 vCPU-minutes.", "A calculation may also rest on runs that weren't added for it."]}}